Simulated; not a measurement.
{"formula": "LaAsTe", "space_group": "P4/nmm", "property": "band gap", "method": {"name": "HSE06, without phonons or spin–orbit coupling, but for the values that name the coupling", "program": "dft", "known_error": "In our tests HSE06 closed several narrow gaps, of up to 0.3 eV, and an optical one of 0.75 eV. A zero can also be false where the real crystal has a lower symmetry."}, "notes": ["The calculation keeps the crystal's symmetry, so it could miss a gap that needs orbitals or charges to order, or atoms to pair."], "values": {"band_gap_eV": 0.0, "band_gap_with_spin_orbit_eV": 0.0}, "structure": {"origin_choice": 2, "cell": {"a": 4.244, "c": 9.403}, "sites": [["La", "2c", 0.25, 0.25, 0.2572], ["As", "2a", 0.75, 0.25, 0], ["Te", "2c", 0.25, 0.25, 0.6255]], "relaxed_in": "r²SCAN+rVV10", "starting_structure": "a calculated one from the Alexandria database"}, "ground_state": {"method": "r²SCAN+rVV10", "program": "dft", "energy_above_hull_meV_per_atom": 89, "band_gap_eV": 0.0, "band_gap_with_spin_orbit_eV": 0.0, "magnetic_order": "none"}, "notes_on_the_results": {"notes": ["When HSE06 is made self-consistent with spin–orbit coupling, there is still no gap.", "The remaining notes are on the crystal's structure and ground state.", "The crystal lies 89 meV per atom above another structure of this formula, a measured one (COD 4321149) in space group Pnma."]}, "run_times": {"this_property": ["HSE06 single point with band energies (6 atoms, 147 k-points, bands at 6 k-points): 29 s on 16 vCPUs (Intel Xeon).", "r²SCAN+SOC single point with band energies (6 atoms, 192 k-points, with a search for the band edges over many further k-points): 16 s on 16 vCPUs (Intel Xeon).", "HSE06+SOC single point with band energies (6 atoms, 147 k-points, bands at 3 k-points): 5.8 min on 16 vCPUs (Intel Xeon).", "r²SCAN single point, 2 runs (6 atoms): 9 s (64 k-points) and 20 s (512 k-points) on 4 vCPUs (Intel Xeon).", "r²SCAN single point with band energies (6 atoms, 294 k-points, bands at 144 k-points): 13 s on 4 vCPUs (Intel Xeon).", "Together these used 1.8 vCPU-hours."]}}